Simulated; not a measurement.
{"film": "amorphous Ga–Zn oxide (Ga:Zn = 2:1)", "defect": "one added F", "series": "Added F atoms in amorphous Ga–Zn oxide (Ga:Zn = 2:1), from site to site", "method": "Plane-wave PAW DFT in our DFT code, at the one k-point (¼, ¼, ¼) and at the film's own fixed lattice. r²SCAN found the structures, with the middle of a smooth cutoff at 330 eV in the searches and then at 540 eV. HSE06, DD-PBE0 and HISS are single points at those structures, at 510 eV. DD-PBE0 has 1/ε∞ = 0.313 of exact exchange, by the film's calculated ε∞, and HISS is a double range-separated hybrid. An even number of electrons was relaxed without spin, and then tested for a lower magnetic state in r²SCAN, but not in the hybrids. \"HSE06, relaxed\" is no single point, but has each structure converged again in HSE06. At each charge DFT relaxed starting structures about the site. Where a first round of those gave a form of the wanted sort, with an even number of electrons, a learned potential proposed more. The lowest form of that sort was taken, which needn't be the lowest in the cell. Where hops were searched, it then settled, step by step, into any lower minimum that it reaches with its charge kept, either over less than 0.2 eV or, if that minimum is no hop away, by a way no higher than its lowest hop. The film wasn't annealed about it. Only the ion F⁻ was searched, between the film's atoms or in the place of an O that it pushes out. The first starts lay within about 3.5 Å of the chosen O, and were followed wherever they relaxed to. A formation energy has the Fermi level at the same method's conduction edge, counts F from ½F₂ at rest, and has Kumagai and Oba's correction for a charge's images. The edges are from a 2×2×2 mesh through Γ. Electrons that spread over more than a quarter of the atoms are the band's, and give no value. Atoms' charges and spins, lengths and harmonic wavenumbers are r²SCAN's, the last with all but the defect's own atoms held. A free energy adds the ideal gases, those atoms' modes and an O₂'s spin states, less the chosen O's three modes for each O of the film that those atoms include or replace, and no other change in the film's vibrations or edges. To see whether the glass itself had relaxed, each of r²SCAN's forms was undone and relaxed, which can miss a gain. A form one hop away wasn't, and may include one. It's the end of a hop that was recorded, and others may end lower. In, Ga and Zn count as bonded to O, F or N within 2.65, 2.35 and 2.5 Å, and to Cl within 0.35 more. Two anions are bonded within 2.1 Å, or 2.3 with Cl. A metal's count of O leaves out an added O₂. Its bond to O is broken or made if it passes that length by 0.15 Å on both sides. Coordinates are in Å from the middle of the defect's anions, or from the O that has most of a lone hole, as are a form's distances to the chosen site and to other forms. The film's change leaves out any atom that is added or taken out, with its bonds.", "film's_making": "The film is modelled by 8 cubic, periodic and stoichiometric cells of 168 atoms, with no surface and no hydrogen of their own. A learned potential cooled each from a melt, at 10 K/ps from 1,900 to 700 K, at no pressure. r²SCAN relaxed the cells to zero pressure, though a cube keeps a shear stress of about 1 GPa, and aged them: it put a vacancy (neutral, and +2) or a proton at each O, or a hydride beside each metal atom, relaxed, undid that and relaxed again, and kept any form that was over 0.04 eV lower with no O–O or metal–metal bond. A wider search can still find lower ones. A sputtered or ALD film isn't made so, and its structure may differ.", "known_errors": "At 30 sites of ten such defects in three compositions, r²SCAN's search was repeated with up to twice the starts and other random shakes. Of their 55 forms, 51 kept their energy within 0.05 eV. The other four differed by 0.3 to 0.5 eV (20 to 35% of r²SCAN's mean gap), two each way, so a search can miss a lower form. In cells four times as large, relaxed again in r²SCAN at the lower cutoff and with no new search, 55 formation energies moved by 0.13 eV, and 39 levels by 0.12 (root mean squares; both about 9% of that gap). Those of charged added O, of two holes and of two trapped electrons moved by up to 0.5. At the same structures, 16 r²SCAN levels differed in VASP by 0.04 eV, and 47 formation energies by 0.08 (root mean squares; 3 and 6% of that gap).", "lab_check": "No energy or level of this defect in an amorphous film was compared with a measurement, so those and their trends with composition are unchecked. In crystals, the enthalpies of making ZnF₂ and GaF₃ from their metals' oxides and F₂, with O₂ given off, were compared with measured ones, at 298 K and with r²SCAN's harmonic modes. HSE06's were 2.5% off (0.05 eV for each F; a root mean square), within our bar of 0.2 eV, r²SCAN's and DD-PBE0's 3%, and HISS's 6%. HSE06's gap of amorphous InGaZnO₄ is 21% under measured ones, and DD-PBE0's and HISS's are 8 to 9% over.", "cell": {"atoms": "Ga48 Zn24 O96", "side_Å": 12.79, "film's_density_g/cm³": 5.08}, "site": "cell 5, site 164, an O that was chosen at random, apart from its cell's others", "cell's_gap_eV": {"r²SCAN": 2.04, "HSE06": 3.27, "DD-PBE0": 4.62, "HISS": 4.23, "HSE06, relaxed": 3.29}, "calculated_static_permittivity_in_the_correction": 10.4, "charges": [{"charge": "−1", "starting_structures": "45", "it_is": "a fluoride ion", "its_anions": [{"atom": "F", "its_metals_(and_how_many_O_each_has)": "Ga at 2.05 Å (4 O), Zn at 2.05 Å (3 O)", "Bader_charge_e": -0.81}], "from_the_chosen_site_Å": 4.36, "film's_change": {"furthest_move": "O by 1.28 Å", "move_over_0.5_Å": "3 O and 3 Zn", "bonds_broken": "2 Zn–O", "bonds_made": "1 Ga–O and 3 Zn–O"}, "atoms_within_3.5_Å_xyz": "F 0.00 0.00 0.00; Ga -1.77 -0.80 -0.63; Zn 0.25 0.87 -1.84; Zn 1.33 1.51 1.63; Ga 2.56 -0.43 -0.56; O -1.38 -0.09 -2.28; O -1.23 -2.34 0.43; O 2.32 1.34 -0.07; O -2.68 -0.06 0.82; O 1.69 -0.39 -2.23; Ga 0.53 -2.67 0.75; O 0.57 0.16 2.79; O 2.17 -1.77 0.66; O -0.33 2.64 -1.61", "its_own_atoms'_wavenumbers_cm⁻¹": [342, 312, 167], "formation_energy_eV": {"r²SCAN": -4.06, "HSE06": -4.08, "DD-PBE0": -4.69, "HISS": -4.63, "HSE06, relaxed": -4.09}, "of_which_the_images'_correction_in_r²SCAN_eV": 0.07, "to_add_for_a_free_energy_eV": {"against": "1 bar of F₂"}}], "notes": ["At charge −1, this is the form into which it settled while its hops were searched, 0.46 eV under the first search's lowest in r²SCAN.", "At charge −1, the film doesn't go back once the defect is undone, but in r²SCAN stays 0.09 eV over where it began."], "note_on_the_runs": "A run of rough relaxations has up to four, with the time of all and the steps of the longest.", "run_times": ["rough r²SCAN relaxations of a search, in our DFT code, 15 runs (168 to 169 atoms): 62 to 855 s each on 4 vCPUs (AMD EPYC, AMD EPYC 9755, Intel Xeon).", "relaxations with a learned potential, and not DFT (169 atoms): 8 s on one shared H100.", "r²SCAN relaxation and single point, in our DFT code, 4 runs (168 to 169 atoms): 145 to 351 s each on 8 vCPUs (AMD EPYC, Intel Xeon, Intel Xeon 6975P-C).", "single points in HSE06, DD-PBE0, HISS, with the search for lower states, in our DFT code, 3 runs (168 to 169 atoms): 39 to 48 s each on one H100.", "HSE06 relaxation and single point, in our DFT code, 3 runs (168 to 169 atoms): 22 to 28 s each on one H100.", "r²SCAN force constants by finite differences, in our DFT code, 3 runs (168 to 169 atoms): 202 to 298 s each on 8 vCPUs (AMD EPYC, AMD EPYC 9755).", "the molecule F₂ in each method, with its modes, in our DFT code (2 atoms): 292 s on 8 vCPUs (AMD EPYC).", "single points in r²SCAN, HSE06, DD-PBE0, HISS, with the search for lower states, in our DFT code (168 atoms): 124 s on one H100.", "single points in HSE06, with the search for lower states, in our DFT code (168 atoms): 37 s on one H100."]}